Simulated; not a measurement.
{"material": "amorphous La₀.₆Sc₀.₄O₁.₅ on AlGaAs₂", "family": "amorphous insulators on silicon, germanium and other cubic channels", "design": {"channel": "AlGaAs2", "host": "La", "guest": "Sc", "share": 0.4, "nitrogen": 0}, "what": "one periodic stack of amorphous La₀.₆Sc₀.₄O₁.₅ and AlGaAs₂(001), with two interfaces", "formula": "Al24Ga24La30Sc20As40O87", "method": "A stack is periodic, with two abrupt interfaces on AlGaAs₂(001), and has no native oxide, interlayer, hydrogen or fixed charge. Both of the channel's faces end in Al and Ga. The insulator has just enough extra anions to take the electrons of the faces' cut bonds. The channel is an unstrained, ordered cell of eight atoms, and not a random alloy. The insulator was melted and quenched between the faces by the learned potential PET-MAD, with every mass set to 25 u, under restraints that keep the channel whole, its back bonds free of anions, the anions apart and the film unpolarised. Then r²SCAN relaxed it for up to about eight steps at one k-point, with the channel's inner planes held, and lined up the two sides by the potentials at their atoms. The insulator's edges are medians over 6 cells of the glass alone, which PET-MAD quenched and r²SCAN relaxed. They are from PBE0 with 1/ε∞ of exact exchange, in one snapshot of PET-MAD's zero-point and 300 K vibrations. The channel's edges are HSE06's at r²SCAN's lattice, with the valence edge raised as spin–orbit coupling raises r²SCAN's. The code is our DFT code, but for the channel's lattice and spin–orbit shift and the glass's ε∞, which are VASP's.", "check_against_measurements": {"summary": "This method failed its check, against internal photoemission from one group on 12 channels and photoemission from seven groups on silicon. Between channels, a change in the insulator's conduction edge over the channel's valence edge was 0.68 eV off (root mean square), where 0.5 was allowed and predicting no change gives 0.70. A change of insulator was 0.69 eV off for electrons, against 0.64, and 0.87 for holes, against 0.92. Without silica, both were about twice as far off as predicting no change. Against internal photoemission, the conduction edges of insulators other than silica lay 0.5 eV too low on silicon, on average, and 0.5 eV too high on germanium. Barriers for holes were 0.7 eV too high on average, and Al₂O₃'s and HfO₂'s on silicon 0.9 to 2.3 eV too high. Nine of the alloy channels weren't compared, SiGe among them. The channel's gap, which the barrier for electrons subtracts, is unchecked, as are the density, the permittivity and the bonds.", "properties": {}}, "caveats": ["The potential feels no long-range field, and it sets where the ions near the interface end up, and so the interface's dipole. Melting eight pairs again in r²SCAN moved their mean barriers by up to 0.7 eV, and the standard errors leave that out.", "A stack has a gap if r²SCAN gives it over 0.3 eV at its one k-point. The others are averaged in, and the mean is unsound if they are the majority.", "By our own rule, a cell is partly crystallised if its cations' strongest Bragg peak is over half a perfect crystal's. Glassy ones have 0.15 to 0.4 of it, and some lie between.", "The hybrid's gaps of these glasses can miss those of real films by about 2 eV either way. Silica's is 9.9 eV against a measured 8.9 (Afanas'ev and Stesmans, 2000)."], "this_stack": {"electron_barrier_ev": 1.774, "hole_barrier_ev": 1.863, "r2scan_gap_at_one_k_point_ev": 1.843}, "mean_of_all_stacks": {"electron_barrier_ev": 1.261, "hole_barrier_ev": 2.376, "percent_with_a_gap": 100.0}, "partly_crystallised": false, "strongest_bragg_peak_of_the_cations": 0.219, "mean_atom_of_the_channel_faces": {"bonds_to_insulator_anions": 1.938, "bonds_to_insulator_cations": 0.0, "bonds_along_the_face": 0.0, "share_with_under_four_bonds": 0.188}, "largest_force_left_ev_angstrom": 0.161, "quench_ps": 13.8, "structure_from_learned_potential": {"lattice_angstrom": [[11.347, 0.0, 0.0], [0.0, 11.347, 0.0], [0.0, 0.0, 33.213]], "sites_fractional": [["Al", 0.0312, 0.0141, 0.4282], ["Ga", 0.2208, 0.2156, 0.4118], ["Al", 0.0106, 0.5206, 0.4295], ["Ga", 0.2288, 0.7316, 0.4291], ["Al", 0.5207, 0.0148, 0.4306], ["Ga", 0.7304, 0.2276, 0.4243], ["Al", 0.5255, 0.4854, 0.4281], ["Ga", 0.7248, 0.7145, 0.4262], ["As", 0.1173, 0.3794, 0.3853], ["As", 0.3838, 0.1181, 0.3833], ["As", 0.1304, 0.8733, 0.3836], ["As", 0.3739, 0.6124, 0.3902], ["As", 0.6337, 0.3693, 0.38], ["As", 0.8781, 0.1145, 0.3866], ["As", 0.6236, 0.8712, 0.3873], ["As", 0.8755, 0.6234, 0.3833], ["Al", 0.9931, 0.2469, 0.342], ["Ga", 0.2511, 0.9967, 0.3401], ["Al", 0.9998, 0.7523, 0.3414], ["Ga", 0.2515, 0.5008, 0.3422], ["Al", 0.5009, 0.2506, 0.3401], ["Ga", 0.7503, 0.9945, 0.3423], ["Al", 0.4946, 0.7456, 0.3443], ["Ga", 0.7527, 0.5002, 0.3397], ["As", 0.1246, 0.125, 0.2989], ["As", 0.3754, 0.375, 0.2989], ["As", 0.1246, 0.625, 0.2989], ["As", 0.3754, 0.875, 0.2989], ["As", 0.6246, 0.125, 0.2989], ["As", 0.8754, 0.375, 0.2989], ["As", 0.6246, 0.625, 0.2989], ["As", 0.8754, 0.875, 0.2989], ["Al", 0.0, 0.0, 0.2562], ["Ga", 0.25, 0.25, 0.2562], ["Al", 0.0, 0.5, 0.2562], ["Ga", 0.25, 0.75, 0.2562], ["Al", 0.5, 0.0, 0.2562], ["Ga", 0.75, 0.25, 0.2562], ["Al", 0.5, 0.5, 0.2562], ["Ga", 0.75, 0.75, 0.2562], ["As", 0.1246, 0.375, 0.2135], ["As", 0.3754, 0.125, 0.2135], ["As", 0.1246, 0.875, 0.2135], ["As", 0.3754, 0.625, 0.2135], ["As", 0.6246, 0.375, 0.2135], ["As", 0.8754, 0.125, 0.2135], ["As", 0.6246, 0.875, 0.2135], ["As", 0.8754, 0.625, 0.2135], ["Al", 0.0, 0.25, 0.1708], ["Ga", 0.25, 0.0, 0.1708], ["Al", 0.0, 0.75, 0.1708], ["Ga", 0.25, 0.5, 0.1708], ["Al", 0.5, 0.25, 0.1708], ["Ga", 0.75, 0.0, 0.1708], ["Al", 0.5, 0.75, 0.1708], ["Ga", 0.75, 0.5, 0.1708], ["As", 0.1246, 0.125, 0.1281], ["As", 0.3754, 0.375, 0.1281], ["As", 0.1246, 0.625, 0.1281], ["As", 0.3754, 0.875, 0.1281], ["As", 0.6246, 0.125, 0.1281], ["As", 0.8754, 0.375, 0.1281], ["As", 0.6246, 0.625, 0.1281], ["As", 0.8754, 0.875, 0.1281], ["Al", 0.9969, 0.0083, 0.0863], ["Ga", 0.2484, 0.2527, 0.0813], ["Al", 0.0071, 0.4995, 0.0846], ["Ga", 0.2502, 0.7479, 0.0865], ["Al", 0.4963, 0.007, 0.0847], ["Ga", 0.7455, 0.2467, 0.0849], ["Al", 0.5001, 0.4968, 0.0859], ["Ga", 0.7475, 0.7543, 0.0864], ["As", 0.1286, 0.3952, 0.0339], ["As", 0.3869, 0.1364, 0.038], ["As", 0.1245, 0.8805, 0.0474], ["As", 0.3814, 0.6258, 0.0439], ["As", 0.6095, 0.366, 0.0399], ["As", 0.8793, 0.1379, 0.0402], ["As", 0.6299, 0.885, 0.0435], ["As", 0.8877, 0.641, 0.0452], ["Al", 0.9635, 0.298, 0.9966], ["Ga", 0.2806, 0.9704, 0.0089], ["Al", 0.9969, 0.7862, 0.9992], ["Ga", 0.283, 0.5274, 0.9883], ["Al", 0.4975, 0.3307, 0.9714], ["Ga", 0.779, 0.9886, 0.0004], ["Al", 0.4981, 0.7593, 0.0034], ["Ga", 0.7755, 0.4816, 0.0214], ["Sc", 0.7707, 0.0015, 0.8791], ["La", 0.8346, 0.6844, 0.7399], ["O", 0.8217, 0.9089, 0.5534], ["Sc", 0.0022, 0.9329, 0.547], ["O", 0.7502, 0.7173, 0.603], ["O", 0.0037, 0.7952, 0.7701], ["La", 0.1793, 0.6058, 0.5386], ["La", 0.2652, 0.267, 0.5789], ["O", 0.8627, 0.3058, 0.7679], ["O", 0.0216, 0.3084, 0.8359], ["O", 0.8329, 0.2014, 0.6084], ["O", 0.2368, 0.2222, 0.8013], ["O", 0.269, 0.7897, 0.4786], ["Sc", 0.7212, 0.5691, 0.6388], ["La", 0.0455, 0.5899, 0.9191], ["O", 0.6805, 0.5222, 0.8742], ["La", 0.5035, 0.5101, 0.5741], ["Sc", 0.2528, 0.8176, 0.9348], ["O", 0.4724, 0.2045, 0.941], ["O", 0.9756, 0.6083, 0.8544], ["O", 0.0262, 0.2228, 0.9576], ["La", 0.5862, 0.276, 0.8816], ["La", 0.9994, 0.295, 0.5091], ["O", 0.9375, 0.3037, 0.6763], ["O", 0.0928, 0.7433, 0.9622], ["O", 0.0328, 0.0709, 0.6647], ["O", 0.395, 0.4155, 0.759], ["O", 0.223, 0.0424, 0.7381], ["O", 0.423, 0.2169, 0.6998], ["O", 0.0924, 0.3235, 0.6157], ["O", 0.956, 0.0987, 0.524], ["O", 0.9161, 0.0922, 0.8924], ["O", 0.7587, 0.8183, 0.7881], ["O", 0.147, 0.8368, 0.8867], ["La", 0.6735, 0.1713, 0.773], ["O", 0.9818, 0.5289, 0.7243], ["La", 0.4988, 0.8723, 0.8403], ["O", 0.3774, 0.6205, 0.5331], ["O", 0.1192, 0.3994, 0.9094], ["O", 0.2167, 0.8872, 0.6638], ["La", 0.5951, 0.9746, 0.5978], ["O", 0.5868, 0.844, 0.5391], ["La", 0.3567, 0.7147, 0.6472], ["O", 0.9374, 0.4706, 0.4708], ["Sc", 0.8444, 0.3986, 0.7157], ["O", 0.8713, 0.8585, 0.9826], ["O", 0.368, 0.1764, 0.5166], ["Sc", 0.8572, 0.8386, 0.6266], ["La", 0.3722, 0.0322, 0.6841], ["O", 0.6352, 0.1225, 0.5403], ["O", 0.1378, 0.1177, 0.446], ["O", 0.6126, 0.6056, 0.4434], ["O", 0.6857, 0.8325, 0.8903], ["O", 0.7957, 0.2551, 0.4738], ["La", 0.2249, 0.3735, 0.85], ["O", 0.4538, 0.8985, 0.6385], ["O", 0.9072, 0.8846, 0.8559], ["La", 0.5416, 0.5, 0.8035], ["La", 0.067, 0.9166, 0.7157], ["La", 0.5038, 0.9975, 0.9402], ["O", 0.8321, 0.6384, 0.9296], ["O", 0.7351, 0.5358, 0.6975], ["La", 0.1903, 0.5003, 0.7455], ["O", 0.5835, 0.0597, 0.8781], ["O", 0.1639, 0.4001, 0.5331], ["Sc", 0.7573, 0.4718, 0.9258], ["La", 0.0375, 0.1934, 0.7769], ["O", 0.9124, 0.0373, 0.7437], ["La", 0.4819, 0.739, 0.4927], ["La", 0.819, 0.126, 0.6716], ["Sc", 0.109, 0.2347, 0.6685], ["O", 0.2331, 0.625, 0.6953], ["O", 0.9822, 0.9284, 0.4678], ["La", 0.4798, 0.5989, 0.9049], ["O", 0.4429, 0.1056, 0.7784], ["Sc", 0.7336, 0.7526, 0.5439], ["O", 0.7478, 0.5629, 0.7896], ["La", 0.7856, 0.7006, 0.8488], ["Sc", 0.3445, 0.2497, 0.7522], ["Sc", 0.8875, 0.9362, 0.797], ["Sc", 0.5272, 0.2317, 0.5018], ["La", 0.5365, 0.3475, 0.6681], ["O", 0.5178, 0.3806, 0.4652], ["O", 0.7442, 0.9535, 0.6448], ["O", 0.5878, 0.1702, 0.6269], ["O", 0.6457, 0.3204, 0.8158], ["Sc", 0.9906, 0.2521, 0.8974], ["O", 0.8275, 0.341, 0.8942], ["O", 0.8647, 0.3748, 0.5504], ["O", 0.0941, 0.6428, 0.4458], ["O", 0.4523, 0.9478, 0.4701], ["Sc", 0.7381, 0.784, 0.9459], ["O", 0.7003, 0.2687, 0.7085], ["La", 0.2719, 0.0052, 0.4977], ["O", 0.6121, 0.1279, 0.4483], ["O", 0.4005, 0.3699, 0.6099], ["Sc", 0.9681, 0.7567, 0.474], ["O", 0.7079, 0.9847, 0.95], ["O", 0.1751, 0.0007, 0.5589], ["O", 0.5311, 0.5978, 0.6373], ["O", 0.2056, 0.6435, 0.6054], ["O", 0.899, 0.5263, 0.6284], ["O", 0.6412, 0.6067, 0.5295], ["O", 0.6785, 0.4107, 0.6162], ["O", 0.5145, 0.6737, 0.8401], ["Sc", 0.9175, 0.3584, 0.6112], ["O", 0.2477, 0.0006, 0.954], ["Sc", 0.6816, 0.254, 0.5841], ["La", 0.2269, 0.2126, 0.9507], ["O", 0.7719, 0.0613, 0.8199], ["La", 0.0563, 0.6156, 0.6554], ["O", 0.5952, 0.3508, 0.5394], ["O", 0.153, 0.1548, 0.8893], ["O", 0.8597, 0.4067, 0.9803], ["O", 0.2831, 0.62, 0.9398], ["O", 0.4391, 0.4174, 0.863], ["O", 0.5936, 0.4149, 0.9408], ["La", 0.7375, 0.4547, 0.4989], ["La", 0.1354, 0.7486, 0.8235], ["La", 0.777, 0.0425, 0.5007], ["O", 0.7903, 0.7518, 0.4766], ["O", 0.4098, 0.8367, 0.9017], ["O", 0.1723, 0.2982, 0.7227], ["O", 0.9311, 0.7711, 0.6779], ["O", 0.2068, 0.554, 0.8126], ["O", 0.3146, 0.8732, 0.8107], ["O", 0.0113, 0.8882, 0.6045], ["O", 0.0844, 0.0098, 0.8143], ["La", 0.8508, 0.4195, 0.8267], ["O", 0.2474, 0.1356, 0.6378], ["O", 0.5829, 0.7085, 0.9624], ["Sc", 0.2761, 0.0378, 0.795], ["Sc", 0.1454, 0.9909, 0.6224], ["Sc", 0.0592, 0.9976, 0.8747], ["O", 0.0206, 0.7549, 0.5277], ["O", 0.3846, 0.8524, 0.9862], ["O", 0.3577, 0.3938, 0.9698]]}, "structure_after_r2scan": {"lattice_angstrom": [[11.347, 0.0, 0.0], [0.0, 11.347, 0.0], [0.0, 0.0, 33.213]], "sites_fractional": [["Al", 0.0301, 0.0164, 0.4303], ["Ga", 0.222, 0.2206, 0.4132], ["Al", 0.0098, 0.5166, 0.4298], ["Ga", 0.2277, 0.7305, 0.43], ["Al", 0.5182, 0.013, 0.4296], ["Ga", 0.7277, 0.2265, 0.4257], ["Al", 0.5256, 0.4892, 0.4278], ["Ga", 0.7224, 0.7182, 0.4249], ["As", 0.1173, 0.3798, 0.3845], ["As", 0.3817, 0.1197, 0.3832], ["As", 0.1288, 0.8746, 0.3848], ["As", 0.373, 0.6136, 0.3902], ["As", 0.6346, 0.3701, 0.3808], ["As", 0.876, 0.1139, 0.3879], ["As", 0.6214, 0.8717, 0.3858], ["As", 0.8755, 0.6237, 0.3837], ["Al", 0.9925, 0.2454, 0.3424], ["Ga", 0.2499, 0.9965, 0.3404], ["Al", 0.9999, 0.7525, 0.3417], ["Ga", 0.252, 0.5009, 0.3419], ["Al", 0.5016, 0.2518, 0.3405], ["Ga", 0.7501, 0.9946, 0.3422], ["Al", 0.4933, 0.745, 0.3438], ["Ga", 0.753, 0.5001, 0.3398], ["As", 0.1246, 0.125, 0.2989], ["As", 0.3754, 0.375, 0.2989], ["As", 0.1246, 0.625, 0.2989], ["As", 0.3754, 0.875, 0.2989], ["As", 0.6246, 0.125, 0.2989], ["As", 0.8754, 0.375, 0.2989], ["As", 0.6246, 0.625, 0.2989], ["As", 0.8754, 0.875, 0.2989], ["Al", 0.0, 0.0, 0.2562], ["Ga", 0.25, 0.25, 0.2562], ["Al", 0.0, 0.5, 0.2562], ["Ga", 0.25, 0.75, 0.2562], ["Al", 0.5, 0.0, 0.2562], ["Ga", 0.75, 0.25, 0.2562], ["Al", 0.5, 0.5, 0.2562], ["Ga", 0.75, 0.75, 0.2562], ["As", 0.1246, 0.375, 0.2135], ["As", 0.3754, 0.125, 0.2135], ["As", 0.1246, 0.875, 0.2135], ["As", 0.3754, 0.625, 0.2135], ["As", 0.6246, 0.375, 0.2135], ["As", 0.8754, 0.125, 0.2135], ["As", 0.6246, 0.875, 0.2135], ["As", 0.8754, 0.625, 0.2135], ["Al", 0.0, 0.25, 0.1708], ["Ga", 0.25, 0.0, 0.1708], ["Al", 0.0, 0.75, 0.1708], ["Ga", 0.25, 0.5, 0.1708], ["Al", 0.5, 0.25, 0.1708], ["Ga", 0.75, 0.0, 0.1708], ["Al", 0.5, 0.75, 0.1708], ["Ga", 0.75, 0.5, 0.1708], ["As", 0.1246, 0.125, 0.1281], ["As", 0.3754, 0.375, 0.1281], ["As", 0.1246, 0.625, 0.1281], ["As", 0.3754, 0.875, 0.1281], ["As", 0.6246, 0.125, 0.1281], ["As", 0.8754, 0.375, 0.1281], ["As", 0.6246, 0.625, 0.1281], ["As", 0.8754, 0.875, 0.1281], ["Al", 0.9972, 0.0091, 0.0852], ["Ga", 0.247, 0.2535, 0.0804], ["Al", 0.006, 0.4992, 0.0842], ["Ga", 0.2487, 0.7501, 0.0855], ["Al", 0.4942, 0.0076, 0.0848], ["Ga", 0.7452, 0.2473, 0.0842], ["Al", 0.4984, 0.498, 0.0847], ["Ga", 0.7494, 0.751, 0.0875], ["As", 0.1265, 0.3949, 0.0347], ["As", 0.3879, 0.1393, 0.0384], ["As", 0.1255, 0.8825, 0.0458], ["As", 0.3814, 0.631, 0.0428], ["As", 0.6065, 0.3645, 0.0395], ["As", 0.8785, 0.1387, 0.0397], ["As", 0.6265, 0.8777, 0.0476], ["As", 0.8874, 0.6415, 0.0452], ["Al", 0.9607, 0.3019, 0.9952], ["Ga", 0.2837, 0.9751, 0.0071], ["Al", 0.9946, 0.7862, 0.9983], ["Ga", 0.284, 0.5361, 0.986], ["Al", 0.4928, 0.3368, 0.9698], ["Ga", 0.7701, 0.9825, 0.0056], ["Al", 0.4998, 0.7653, 0.0016], ["Ga", 0.7708, 0.4841, 0.0212], ["Sc", 0.7686, 0.017, 0.8682], ["La", 0.8277, 0.6935, 0.7347], ["O", 0.825, 0.918, 0.5595], ["Sc", 0.0013, 0.9303, 0.543], ["O", 0.7787, 0.7161, 0.6033], ["O", 0.9981, 0.8034, 0.7654], ["La", 0.1829, 0.6146, 0.5327], ["La", 0.2715, 0.2774, 0.5758], ["O", 0.8951, 0.3463, 0.7602], ["O", 0.0164, 0.3096, 0.8332], ["O", 0.8042, 0.1978, 0.6092], ["O", 0.2423, 0.233, 0.7955], ["O", 0.2655, 0.7829, 0.4802], ["Sc", 0.715, 0.5732, 0.6372], ["La", 0.0366, 0.6014, 0.9137], ["O", 0.6716, 0.5329, 0.8737], ["La", 0.5005, 0.5124, 0.5754], ["Sc", 0.249, 0.8237, 0.9318], ["O", 0.4645, 0.2127, 0.939], ["O", 0.9612, 0.6154, 0.8494], ["O", 0.0234, 0.2329, 0.9551], ["La", 0.578, 0.2954, 0.8789], ["La", 0.0014, 0.2961, 0.5117], ["O", 0.9402, 0.2931, 0.6723], ["O", 0.0908, 0.7434, 0.9616], ["O", 0.0318, 0.064, 0.6581], ["O", 0.3925, 0.4229, 0.7461], ["O", 0.2392, 0.0644, 0.7329], ["O", 0.4642, 0.1961, 0.7139], ["O", 0.0763, 0.2998, 0.6045], ["O", 0.9508, 0.0987, 0.5234], ["O", 0.9106, 0.1, 0.888], ["O", 0.7517, 0.83, 0.7819], ["O", 0.1365, 0.84, 0.8849], ["La", 0.6258, 0.169, 0.7708], ["O", 0.9784, 0.548, 0.7149], ["La", 0.4836, 0.8844, 0.8319], ["O", 0.3841, 0.6414, 0.5381], ["O", 0.1154, 0.4104, 0.9048], ["O", 0.2273, 0.8975, 0.6588], ["La", 0.6052, 0.968, 0.595], ["O", 0.6144, 0.8493, 0.535], ["La", 0.3479, 0.7202, 0.6401], ["O", 0.9338, 0.4614, 0.4696], ["Sc", 0.8513, 0.413, 0.7061], ["O", 0.8675, 0.8608, 0.9843], ["O", 0.3624, 0.1787, 0.5137], ["Sc", 0.8637, 0.8569, 0.624], ["La", 0.3868, 0.0476, 0.6716], ["O", 0.6222, 0.1223, 0.5409], ["O", 0.1347, 0.1237, 0.446], ["O", 0.6133, 0.6085, 0.4444], ["O", 0.6845, 0.852, 0.8882], ["O", 0.7844, 0.2518, 0.4765], ["La", 0.2181, 0.3867, 0.8443], ["O", 0.4543, 0.8967, 0.6312], ["O", 0.9044, 0.8955, 0.848], ["La", 0.5329, 0.5112, 0.7969], ["La", 0.0817, 0.9192, 0.7116], ["La", 0.5031, 0.0045, 0.9333], ["O", 0.8308, 0.6476, 0.9285], ["O", 0.7203, 0.5426, 0.6961], ["La", 0.1777, 0.5141, 0.7366], ["O", 0.5971, 0.0859, 0.8765], ["O", 0.1727, 0.4102, 0.5298], ["Sc", 0.7538, 0.483, 0.9242], ["La", 0.0333, 0.2037, 0.7721], ["O", 0.9271, 0.045, 0.7379], ["La", 0.4954, 0.7432, 0.4946], ["La", 0.818, 0.1237, 0.6756], ["Sc", 0.1037, 0.2297, 0.6604], ["O", 0.2139, 0.6479, 0.6889], ["O", 0.0021, 0.926, 0.4715], ["La", 0.4796, 0.6166, 0.8998], ["O", 0.4528, 0.066, 0.7937], ["Sc", 0.7615, 0.7493, 0.5429], ["O", 0.738, 0.5753, 0.7877], ["La", 0.7729, 0.7131, 0.8438], ["Sc", 0.3219, 0.2594, 0.7424], ["Sc", 0.8842, 0.9437, 0.7888], ["Sc", 0.5228, 0.2327, 0.5001], ["La", 0.5353, 0.3568, 0.6742], ["O", 0.5171, 0.3854, 0.4652], ["O", 0.7391, 0.9557, 0.6468], ["O", 0.5498, 0.1631, 0.628], ["O", 0.634, 0.3312, 0.8111], ["Sc", 0.9868, 0.2617, 0.8939], ["O", 0.8287, 0.3564, 0.8923], ["O", 0.8641, 0.3816, 0.5499], ["O", 0.0949, 0.637, 0.4471], ["O", 0.452, 0.9428, 0.4688], ["Sc", 0.7359, 0.7976, 0.9433], ["O", 0.704, 0.2764, 0.708], ["La", 0.2687, 0.0046, 0.4942], ["O", 0.6073, 0.1264, 0.448], ["O", 0.3905, 0.3823, 0.6148], ["Sc", 0.9636, 0.7554, 0.4701], ["O", 0.6872, 0.9789, 0.9581], ["O", 0.1742, 0.9957, 0.5538], ["O", 0.5329, 0.6135, 0.6348], ["O", 0.1949, 0.6447, 0.5997], ["O", 0.8864, 0.504, 0.6356], ["O", 0.6551, 0.6095, 0.533], ["O", 0.661, 0.409, 0.6184], ["O", 0.5162, 0.6852, 0.8337], ["Sc", 0.9037, 0.3461, 0.6092], ["O", 0.2466, 0.0049, 0.9528], ["Sc", 0.6512, 0.2498, 0.588], ["La", 0.2248, 0.2167, 0.9462], ["O", 0.7695, 0.0736, 0.81], ["La", 0.0398, 0.634, 0.6468], ["O", 0.5829, 0.3493, 0.5406], ["O", 0.1493, 0.1576, 0.8866], ["O", 0.8545, 0.4095, 0.9808], ["O", 0.2898, 0.63, 0.939], ["O", 0.4298, 0.435, 0.8585], ["O", 0.5907, 0.4221, 0.941], ["La", 0.7338, 0.4509, 0.4994], ["La", 0.1228, 0.7553, 0.819], ["La", 0.7673, 0.0436, 0.5034], ["O", 0.7877, 0.7685, 0.4735], ["O", 0.4024, 0.8426, 0.8974], ["O", 0.1737, 0.3081, 0.7125], ["O", 0.933, 0.7903, 0.6765], ["O", 0.1951, 0.5602, 0.805], ["O", 0.2972, 0.8704, 0.8044], ["O", 0.0252, 0.8725, 0.6002], ["O", 0.0873, 0.0191, 0.8101], ["La", 0.8446, 0.426, 0.8217], ["O", 0.2476, 0.1415, 0.6319], ["O", 0.5839, 0.7163, 0.9605], ["Sc", 0.2716, 0.0417, 0.7914], ["Sc", 0.1471, 0.9902, 0.6167], ["Sc", 0.0534, 0.0038, 0.8698], ["O", 0.982, 0.7429, 0.5263], ["O", 0.3898, 0.8618, 0.9852], ["O", 0.352, 0.3962, 0.9715]]}, "definitions": "The barrier for holes is the channel's valence edge less the insulator's, and that for electrons is the insulator's conduction edge less the channel's. By our own rule, the glass's valence edge passes over one filled level for every 20 anions, which in oxides usually puts it 0.2 to 0.7 eV under the highest, and with nitrogen can put it further. Its conduction edge passes over up to as many empty levels that are spread over fewer than ten atoms.", "run_times": ["r²SCAN and HSE06 on the channel's crystal in our DFT code (8 atoms): 41 s on 16 vCPUs (AMD EPYC).", "melt, quench and vibrations of the glass with PET-MAD, 6 runs (100 atoms): 939 to 1,345 s each on 4 vCPUs (Intel Xeon).", "r²SCAN relaxation of the glass in our DFT code, 6 runs (100 atoms): 107 to 653 s each on 16 vCPUs (AMD EPYC, Intel Xeon).", "levels of the glass in our DFT code, once with HSE06 and twice with dielectric-dependent PBE0, 6 runs (100 atoms): 253 to 316 s each on 16 vCPUs (AMD EPYC).", "melt and quench of the insulator on the channel with PET-MAD, 10 runs (225 atoms): 417 to 1,212 s each on 16 vCPUs (AMD EPYC, Intel Xeon).", "r²SCAN relaxation of the stack in our DFT code, 10 runs (225 atoms): 354 to 557 s each on 16 vCPUs (AMD EPYC, Intel Xeon)."]}